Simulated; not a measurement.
{"formula": "LiV2I6", "space_group": "C2", "property": "magnetic ground state among collinear orders", "method": {"name": "r²SCAN+U+rVV10 (U = 1 eV on V)", "program": "dft", "known_error": "On oxides and halides with a U in our tests, it told rightly whether a magnet has a net moment or is an antiferromagnet in 158 of 184, missed measured ordered moments by 0.3 μB on average, and gave an order to 10 of 11 that really have none. Its competing phases and elements may have used any of our builds. Put on one zero, their energies agreed within 0.13 meV per atom in nine of ten, but about one magnetic run in fifty ended in another state."}, "notes": ["The moments are spins alone, and a site's is that within a sphere whose radius is about 0.4 of its atom's shortest bond.", "A label such as V2 counts that element's sites, in the structure's order.", "The values with spin–orbit coupling rest on a further run, with no atom moved and the spins started along c. All the others leave it out.", "In our tests on five chlorides and bromides, the gap in r²SCAN with a U was up to 1.5 eV too narrow.", "With a U, an order of the d orbitals can distort a crystal far more than it really does."], "caution": "Some of these results are doubtful; see the notes after them.", "structure": {"cell": {"a": 7.019, "b": 12.265, "c": 6.794, "beta": 90.44}, "sites": [["Li", "2a", 0, 0, 0], ["V", "2a", 0, 0.3352, 0], ["V", "2a", 0, 0.6675, 0], ["I", "4c", 0.1545, 0.5045, 0.2394], ["I", "4c", 0.1681, 0.8266, 0.239], ["I", "4c", 0.1777, 0.1718, 0.2374]], "relaxed_in": "r²SCAN+U+rVV10 (U = 1 eV on V)", "starting_structure": "a guess, made by putting other elements into another crystal's structure, and relaxing or resizing it with learned potentials"}, "values": {"magnetic_order": "ferromagnetic", "kind_of_order_is_decided_in_this_method": false, "net_moment_μB_per_formula_unit": 5.0, "magnetisation_T": 0.2, "site_moments_μB": {"V2": 2.07, "V1": 2.66, "I1": -0.04, "I2": -0.04, "I3": -0.04}, "with_spin_orbit": {"sizes_of_spin_moments_μB": {"V": {"from": 2.07, "to": 2.66}}, "net_spin_moment_μB_per_formula_unit": 5.01}, "without_it_on_the_same_k_points": {"sizes_of_spin_moments_μB": {"V": {"from": 2.07, "to": 2.66}}, "net_spin_moment_μB_per_formula_unit": 5.0}, "list_of_orders": [{"order": "parallel spins", "energy_meV_per_magnetic_atom": 0}, {"order": "spins opposed in none of the V1–V2 pairs at 4.07 Å, all of the V2–V2 pairs at 6.79 Å and none at 7.02 Å", "energy_meV_per_magnetic_atom": 0.8}, {"order": "spins opposed in 1/3 of the V1–V2 pairs at 4.07 Å, none of the V2–V2 pairs at 6.79 Å and all at 7.02 Å", "energy_meV_per_magnetic_atom": 6.4}, {"order": "spins opposed in all of the V1–V2 pairs at 4.07 Å, all of the V2–V2 pairs at 6.79 Å and none at 7.02 Å", "energy_meV_per_magnetic_atom": 19.6}]}, "ground_state": {"method": "r²SCAN+U+rVV10", "program": "dft", "energy_above_hull_meV_per_atom": 0}, "notes_on_the_results": {"notes": ["By their coarse meshes of k-points, the list's energies can be several meV off.", "The crystal's structure is within 0.1 Å of space group P-31m.", "The crystal's relaxation began in space group P-31m with 9 atoms in the primitive cell, and didn't keep that symmetry.", "The magnetic order is undecided, since the lowest states are too close to rank with confidence. One of them has opposed spins and no net moment, and the values are for another.", "This is the lowest state found from 18 collinear starts. The list's distances and energies, per V, are from rougher runs with fewer k-points, on the structure relaxed from parallel spins. With the full k-points, and relaxed only where that promised a gain, the best other state lies 0.8 meV per V higher. The gap depends on the order: in r²SCAN+U+rVV10 and on the same k-points, another state, with opposed spins and no net moment, has a gap that is 0.08 eV wider. The list leaves out further states, from +6.8 up.", "The electrons with a U may settle in several states, and this is the lowest that a search found in this cell. The orbitals with a U have less symmetry than the starting structure, and the atoms were free to follow. A run that starts from free atoms' orbitals, with high parallel spins, ends instead in a metal. That lies 8 meV per atom above the lowest state that a search of the orbitals finds, with both on a starting guess that a learned potential had relaxed and DFT hadn't."]}}